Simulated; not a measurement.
{"material": "amorphous Al₇₀P₃₀ oxide", "nominal_atomic_percent": {"Al": 25.0, "O": 64.29, "P": 10.71}, "how_its_cells_were_made": "The learned potential PET-MAD-S 1.6 cooled 6 melts of about 101 atoms (starting temperature 3600 to 4400 K) at 80 to 96 K/ps, with its pressure corrected to DFT's, to 45% of their starting temperature, and then to 300 K in a few ps. VASP, in r²SCAN+rVV10 without spin, then relaxed each glass's atoms and volume at 0 K. Springs kept the hot anions from pairing. So fast a quench leaves more disorder than a real glass has, and the composition may really crystallise or unmix.", "cell": "Number 5 of 6. One cell's values scatter about the glass's.", "atoms_in_the_cell": {"Al": 25, "O": 65, "P": 11}, "structure": {"method": "A learned potential's quench, last relaxed in r²SCAN+rVV10 by our DFT code.", "cubic_cell_side_angstrom": 10.571, "positions_angstrom": {"Al": [[5.61, 5.43, 3.48], [4.78, 9.71, 5.22], [4.66, 4.71, 6.17], [2.88, 4.55, 3.71], [8.6, 1.74, 1.83], [0.73, 9.78, 3.58], [6.42, 10.3, 8.79], [6.8, 7.33, 1.15], [3.74, 0.25, 3.02], [0.6, 5.23, 2.37], [9.01, 8.74, 9.89], [7.43, 6.02, 9.3], [6.5, 6.92, 6.21], [2.84, 5.86, 8.58], [9.23, 3.42, 6.23], [6.84, 3.63, 0.08], [2.27, 3.14, 9.88], [9.4, 10.48, 8.05], [2.18, 10.33, 10.46], [0.52, 7.51, 7.75], [3.61, 2.07, 5.95], [9.99, 2.17, 10.25], [3.52, 7.63, 6.61], [1.46, 1.91, 2.12], [4.12, 7.55, 3.08]], "O": [[0.97, 2.13, 3.86], [7.95, 7.42, 10.22], [5.07, 7.94, 5.8], [5.98, 5.45, 5.25], [5.68, 6.9, 2.49], [10.3, 4.15, 7.4], [8.34, 2.65, 3.28], [3.86, 6.01, 3.89], [8.32, 2.66, 0.31], [0.84, 10.54, 5.16], [1.83, 1.58, 0.1], [5.25, 3.12, 6.76], [7.71, 3.21, 6.99], [2.9, 7.6, 1.87], [8.15, 10.13, 9.28], [7.78, 7.99, 5.54], [8.95, 4.48, 4.85], [3.39, 9.55, 6.56], [0.14, 7.0, 6.07], [0.34, 3.73, 9.86], [3.5, 1.93, 2.21], [5.92, 0.47, 10.35], [8.8, 4.86, 9.29], [2.43, 7.48, 5.25], [4.68, 9.69, 8.63], [9.54, 4.71, 2.43], [0.58, 8.03, 3.76], [2.24, 10.29, 8.69], [8.78, 10.19, 6.42], [9.74, 9.24, 0.83], [9.62, 9.98, 3.2], [3.47, 3.76, 5.21], [7.19, 4.8, 3.01], [2.89, 6.45, 10.25], [6.26, 3.4, 9.01], [3.64, 3.58, 0.36], [1.84, 1.99, 6.2], [4.1, 0.85, 4.73], [6.65, 5.41, 0.22], [10.11, 8.78, 8.45], [1.57, 8.62, 0.06], [6.81, 9.08, 7.48], [3.99, 9.15, 3.73], [0.85, 6.45, 1.14], [5.81, 2.74, 1.22], [10.11, 1.28, 8.8], [0.36, 6.07, 8.83], [1.79, 3.93, 2.36], [6.52, 10.17, 5.26], [2.25, 7.44, 7.88], [5.38, 0.09, 2.23], [5.78, 8.7, 0.58], [6.53, 1.2, 7.78], [2.57, 4.16, 8.55], [3.85, 1.23, 7.53], [7.92, 0.16, 1.68], [3.73, 10.12, 0.62], [7.95, 8.25, 2.25], [1.89, 0.08, 2.54], [1.16, 5.67, 4.08], [4.03, 5.95, 7.22], [4.48, 4.09, 2.73], [10.34, 1.78, 1.41], [6.86, 6.22, 7.73], [9.97, 1.94, 5.77]], "P": [[1.05, 7.06, 4.83], [2.06, 7.3, 0.65], [0.77, 1.51, 5.25], [7.5, 9.38, 6.14], [8.78, 9.5, 2.02], [8.5, 4.17, 3.42], [4.38, 3.06, 1.58], [3.53, 10.36, 7.89], [10.23, 4.72, 8.81], [5.26, 10.13, 0.8], [6.46, 2.7, 7.67]]}}, "density": {"method": "The volume that VASP's r²SCAN+rVV10 gave after the learned potential's quench.", "known_error": "It was 4% from the measured density (root mean square) in 45 oxide glasses and dense films.", "g_per_cm3": 2.89}, "thermal_conductivity": {"method": "Calculated by the harmonic theory of Allen and Feldman, in r²SCAN+rVV10 without spin, by our plane-wave PAW DFT code. That relaxed the cell's atoms again at its volume, to 0.003 eV/Å, and found its force constants by perturbation theory, at 500 eV and Γ. They were interpolated to 4×4×4 wavevectors, with the long-ranged forces of the Born charges. A mode's diffusivity sums its couplings to the others by the heat flux, and we gave that sum's delta function a Gaussian's standard deviation of 1.5 meV, which is four spacings of the lower half of the modes. The modes have Bose–Einstein statistics, and the structure is frozen at every temperature. Anharmonicity, the long free paths of sound waves, any electrons' heat and a film's interfaces are left out.", "known_error": "It usually reads low, and it failed its check on films. For about 55 bulk oxide glasses at room temperature, it gave a median 0.8 of the measured value, and 0.65 to 1.1 for eight in ten. About a quarter of those were measured as diffusivities, which we multiplied by our own heat capacities. For 19 oxide and nitride films the median was 0.8 too, but that range was 0.5 to 1.6, and it predicted the changes between one laboratory's films no better than assuming none. In–Zn and In–Ga–Zn oxides read 0.45 to 0.75, and no oxide of Hf or Zr could be checked. Other temperatures are nearly unchecked, and the cold values can be much lower still, as Si₃N₄'s was at 100 K.", "at_300_k_w_per_m_k": 1.02, "along_x_y_and_z_at_300_k_w_per_m_k": [0.942, 1.07, 1.04], "by_temperature_w_per_m_k": {"100 K": 0.446, "150 K": 0.655, "200 K": 0.812, "250 K": 0.929, "300 K": 1.02, "400 K": 1.13, "500 K": 1.2, "600 K": 1.25}}, "dielectric_response": {"method": "Perturbation theory in r²SCAN+rVV10 by our DFT code, on a shifted 2×2×2 mesh, with the ions' part from the harmonic modes at Γ. One soft mode can dominate that part in a cell.", "known_error": "These weren't themselves checked against measurements. In 356 oxide cells both constants were a median 2% above those of a method in VASP, whose static constant erred by about 25% against measured oxides. That one was 1.6 to 1.8 times too high for five of nine films with much La or Zr, and only 0.4 to 0.6 of the four highest measured constants, those of Nb₂O₅, SrTa₂O₆, LaLuO₃ and a bismuth borate.", "electronic_dielectric_constant": 2.56, "static_dielectric_constant": 6.46, "mean_born_charges_e": {"Al": 2.82, "O": -1.68, "P": 3.5}}, "run_times": ["r²SCAN+rVV10 relaxation, perturbation theory with a field and Allen–Feldman sums in our DFT code (101 atoms): 383 s on 16 vCPUs (AMD EPYC)."]}